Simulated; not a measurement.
{"formula": "KCo(HCO2)3", "space_group": "C2/c", "property": "relaxed structure and formation energy", "method": {"name": "r²SCAN+U (U = 2.3 eV on Co)", "program": "dft", "known_error": "On oxides and halides with a U in our tests, it missed measured formation enthalpies by 0.03 eV per atom and volumes by 1% on average. Its competing phases and elements may have used any of our builds. Put on one zero, their energies agreed within 0.13 meV per atom in nine of ten, but about one magnetic run in fifty ended in another state."}, "notes": ["The hull is built from a list of measured and predicted phases of these elements, in the same method. Most of those were relaxed by a learned potential and then loosely by DFT, which in a few left the potential's cell as it was.", "The energies of the metals with a U, and of O₂, F₂ and Cl₂, each have a shift that is fitted to measured formation enthalpies.", "The formation energy leaves out zero-point energy, which matters with so much hydrogen.", "An organic compound can lie far above the hull and still keep, since its bonds change only over high barriers.", "A label such as H1 counts that element's sites, in the structure's order.", "The formation energy is relative to bcc K, Co's fitted energy, H₂ molecules, graphite and O₂'s fitted energy.", "Another structure of this formula may hold other molecules, as an isomer does, and then isn't a form of the same compound.", "In our tests on oxides, the gap in r²SCAN with a U missed measured ones by 0.5 eV on average, and was about as often too wide as too narrow.", "r²SCAN+U can choose the wrong magnetic order, or give one to a crystal that really has none."], "caution": "Some of these results are doubtful; see the notes after them.", "structure": {"cell": {"a": 10.752, "b": 8.982, "c": 6.819, "beta": 94.53}, "sites": [["K", "4e", 0, 0.1019, 0.25], ["Co", "4c", 0.25, 0.25, 0], ["H", "4e", 0, 0.6206, 0.25], ["H", "8f", 0.1179, 0.4492, 0.4789], ["C", "4e", 0, 0.7434, 0.25], ["C", "8f", 0.1794, 0.4442, 0.3567], ["O", "8f", 0.07, 0.1912, 0.8785], ["O", "8f", 0.1653, 0.3336, 0.2451], ["O", "8f", 0.2452, 0.9503, 0.6585]], "relaxed_in": "r²SCAN+U (U = 2.3 eV on Co)", "before_relaxation": {"source": "a measured one from the Crystallography Open Database", "space_group": "C2/c", "cell": {"a": 10.724, "b": 8.965, "c": 6.874, "beta": 95.54}, "sites": [["K", "4e", 0, 0.1036, 0.25], ["Co", "4c", 0.25, 0.25, 0], ["H", "4e", 0, 0.6441, 0.25], ["H", "8f", 0.1371, 0.4392, 0.4638], ["C", "4e", 0, 0.7478, 0.25], ["C", "8f", 0.184, 0.4403, 0.3568], ["O", "8f", 0.0695, 0.1897, 0.8789], ["O", "8f", 0.1679, 0.3329, 0.2424], ["O", "8f", 0.2455, 0.952, 0.6544]]}}, "values": {"formation_energy_eV_per_atom": -1.217, "energy_above_hull_meV_per_atom": 117, "band_gap_eV": 3.64, "gap_is_direct": true, "least_direct_gap_eV": 3.64, "density_g_per_cm3": 2.36, "volume_Å3_per_atom": 11.72, "magnetic_order": "ferromagnetic", "kind_of_order_is_decided_in_this_method": false, "net_moment_μB_per_formula_unit": 3.0, "dimensions_of_bonding": 3, "is_polar": false, "nearest_neighbours_Å": {"H–C": 1.1, "C–O": 1.25, "Co–O": 2.1, "K–O": 2.74}, "neighbours": {"K": "8 O at 2.74 to 2.86 Å", "Co": "6 O (4 at 2.10 and 2 at 2.11 Å) [CoO₆ octahedron, angles 82 to 98°]", "H1 and H2": "1 C at 1.10 Å", "C1 and C2": "1 H at 1.10 Å and 2 O at 1.25 to 1.26 Å (O–C–O 124 to 127°)", "O1": "1 C at 1.26 Å, 1 Co at 2.11 Å (C–O–Co 130°) and 2 K at 2.82 and 2.86 Å", "O2 and O3": "1 C at 1.25 to 1.26 Å, 1 Co at 2.10 Å (C–O–Co 124 to 137°) and 1 K at 2.74 to 2.80 Å"}, "shortest_distances_of_other_pairs_Å": {"K–Co": 3.55, "K–K": 3.87}, "lowest_mixture_of_other_formulas": [{"formula": "K2Co(CO3)2·4H2O", "space_group": "P2_1/c", "share_of_atoms": 0.548, "formation_energy_eV_per_atom": -1.44, "structure_is_from": "the Materials Project"}, {"formula": "CoCO3", "space_group": "R-3c", "share_of_atoms": 0.198, "formation_energy_eV_per_atom": -1.523, "structure_is_from": "the Materials Project"}, {"formula": "KHCO3", "space_group": "P-1", "share_of_atoms": 0.143, "formation_energy_eV_per_atom": -1.703, "structure_is_from": "the Materials Project"}, {"formula": "C", "share_of_atoms": 0.103}, {"formula": "Co", "share_of_atoms": 0.008}], "energy_above_that_mixture_meV_per_atom": 117}, "measured": ["Measured at an unlisted temperature: a = 10.724 Å, b = 8.965 Å, c = 6.874 Å and β = 95.54° (Wöhlert et al., Acta Crystallographica E, 2011; COD 2229736). The relaxed volume is 0.2% smaller. In the measured cell, the relaxed fractional coordinates put every atom but H within 0.06 Å of its measured place, and every H within 0.26 Å. A measured place of H is often rough, above all where it was found with X-rays, which hardly see H and put it too near the atom that it is bonded to.", "Measured: volume 11.83 Å³/atom (293 K, diffraction).", "Measured: volume 11.75 Å³/atom (293 K, diffraction)."], "notes_on_the_results": {"notes": ["DFT reaches this structure both by itself and after a learned potential has taken the relaxation's first steps. No distortion of lower symmetry was looked for, except any that an order of spins or orbitals brings, so the crystal may be unstable against one.", "Another state ties with parallel spins, which are shown by convention.", "The lowest orders that were compared lie within 1 meV per magnetic atom of each other, so in this method the crystal would order only below about 10 K, if at all, unless other pairs of spins couple more strongly.", "Another structure of this formula, a measured one (COD 7015521) in space group P6_322, lies 4 meV per atom above the crystal, which counts as a tie, and its volume is about 11% larger.", "The relaxed crystal is itself among the listed phases, one from the Materials Project, and the Materials Project or the COD lists a sample in its space group.", "The lowest calculated mixture of competing phases rests on the fitted energy of Co, with which that metal's compounds are usually off by 0.1 eV for each of its atoms, and seldom by over 0.3. Alloys and other metal-rich compounds of Co are left out in r²SCAN+U, and one of them might lower the mixture.", "The magnetic order is undecided, since the lowest states are too close to rank with confidence.", "The gap depends on the order: in r²SCAN+U and on the same k-points, another state, with opposed spins and no net moment, has a gap that is 0.14 eV wider.", "Occupations of the d shells' natural orbitals, out of 1 for each spin, with U = 2.3 eV on Co: Co, majority 1.00 × 4, 0.99 and minority 0.99 × 2, 0.11, 0.10, 0.03.", "The electrons with a U may settle in several states, and this is the lowest that a search found in this cell.", "The band gap is direct, at the zone-boundary point k = (0.5, 0.5, −0.5). Both edges of the gap belong to the minority spin. Here k is in the reciprocal axes of the conventional cell."]}, "run_times": {"relaxation_and_ground_state": ["The learned potential PET-OMat, first guess at the structure, which DFT may not use (28 atoms): 12 s on 4 vCPUs (AMD EPYC).", "r²SCAN+U single point, 8 runs (spin-polarised): from 8 s (28 atoms, 18 k-points, light settings) to 46 s (56 atoms, 15 k-points, light settings) on 4 vCPUs, summing to 2.8 min.", "r²SCAN+U single point, 3 runs (28 atoms, spin-polarised): from 14 s (30 k-points) to 25 s (144 k-points) on 16 vCPUs (AMD EPYC), summing to 63 s.", "r²SCAN+U search for the lowest filling of the orbitals, 3 runs (28 atoms, spin-polarised, light settings): from 34 s (8 k-points) to 3.3 min (12 k-points) on 4 vCPUs, summing to 6.1 min.", "r²SCAN+U relaxation, 2 runs (28 atoms, spin-polarised, 8 steps): 16 s (30 k-points) and 18 s (24 k-points) on 16 vCPUs (AMD EPYC).", "r²SCAN+U single point (28 atoms, 30 k-points, light settings): 15 s on 4 vCPUs (AMD EPYC).", "r²SCAN+U single point, 9 runs (spin-polarised): from 9 s (28 atoms, 32 k-points, light settings) to 46 s (56 atoms, 72 k-points) on 16 vCPUs (AMD EPYC), summing to 2.8 min.", "r²SCAN+U single point with band energies, 2 runs (28 atoms, 144 k-points, spin-polarised): 31 s (bands at 13 k-points) and 41 s (bands at 76 k-points) on 16 vCPUs (AMD EPYC).", "Together these used 2.1 vCPU-hours."]}}